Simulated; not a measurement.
{"formula": "Ca2(BO3)Cl", "space_group": "P2_1/c", "property": "band gap under pressure", "method": {"name": "r²SCAN, from cells of slightly less and more volume with the shape and atoms relaxed, at 0 K", "program": "dft", "known_error": "In our tests of r²SCAN on nine mostly stiff crystals without moments, the gap's dE/d ln V was on average 1.0 eV from the measured one and its dE/dP 7 meV per GPa, though a soft crystal's error per GPa can be many times that."}, "notes": ["The remaining notes are on the crystal's structure and ground state.", "The gap in r²SCAN is typically 20 to 30% too narrow, by our tests."], "values": {"gap_slope_with_pressure_meV_per_GPa": 76.8, "gap_slope_with_log_volume_eV": -5.16, "least_direct_gap_slope_with_log_volume_eV": -5.52, "hydrostatic_bulk_modulus_GPa": 67.2}, "structure": {"cell": {"a": 3.937, "b": 8.69, "c": 12.383, "beta": 100.43}, "sites": [["Ca", "4e", 0.1703, 0.1205, 0.1169], ["Ca", "4e", 0.2049, 0.6179, 0.1389], ["B", "4e", 0.2095, 0.1337, 0.8442], ["O", "4e", 0.0166, 0.1403, 0.9273], ["O", "4e", 0.2761, 0.2299, 0.2954], ["O", "4e", 0.3013, 0.5098, 0.3117], ["Cl", "4e", 0.3033, 0.6267, 0.9119]], "relaxed_in": "r²SCAN", "starting_structure": "a measured one from the Crystallography Open Database"}, "ground_state": {"method": "r²SCAN", "program": "dft", "energy_above_hull_meV_per_atom": 0, "band_gap_eV": 5.33, "magnetic_order": "none"}, "notes_on_the_results": {"notes": ["With 2% less and more volume (steps of 0.02 in ln V), and the shape and atoms relaxed, the pressure changes by +1.41 and −1.28 GPa, which is a bulk modulus of 67.2 GPa. Each 1% of volume changes a by 0.53%, b by 0.19% and c by 0.28%, and the angles too.", "The r²SCAN gap changes by +104 meV when squeezed and by −102 meV when stretched, so dE/d ln V is −5.16 eV and dE/dP is 76.8 meV per GPa.", "The least direct gap changes by +112 meV when squeezed and by −109 meV when stretched, so its dE/d ln V is −5.52 eV and its dE/dP is 82.2 meV per GPa."]}, "run_times": {"this_property": ["r²SCAN relaxation in a fixed cell, 7 runs (28 atoms, 120 k-points): from 20 s (3 steps) to 57 s (5 steps) on 16 vCPUs (AMD EPYC), summing to 3.9 min.", "r²SCAN single point with band energies, 3 runs (28 atoms, 24 k-points, bands at 37 k-points): 12 to 14 s each on 16 vCPUs (AMD EPYC), summing to 40 s.", "Together these used 73 vCPU-minutes."]}}